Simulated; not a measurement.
{"formula": "MgZr2C", "space_group": "P6_3/mmc", "property": "magnetic ground state among collinear orders", "method": {"name": "r²SCAN", "program": "dft", "known_error": "On metals with no moment on V to Ni or in an f shell in our tests, it told rightly whether a magnet has a net moment or is an antiferromagnet in 4 of 7, gave moments to 7 of 18 that have no magnetic order, and made weak magnets' moments several times too large. Its competing phases and elements may have used one too. Put on one zero, their energies agreed within 0.13 meV per atom in nine of ten, but about one magnetic run in fifty ended in another state."}, "caution": "Some of these results are doubtful; see the notes after them.", "values": {"magnetic_order": "ferromagnetic", "kind_of_order_is_decided_in_this_method": false, "net_moment_μB_per_formula_unit": 0.16, "magnetisation_T": 0.024, "spin_polarisation_at_fermi_level_percent": -17}, "structure": {"cell": {"a": 3.331, "c": 15.937}, "sites": [["Mg", "2c", "1/3", "2/3", 0.25], ["Zr", "4f", "1/3", "2/3", 0.5782], ["C", "2a", 0, 0, 0]], "relaxed_in": "r²SCAN", "starting_structure": "a calculated one, made by putting other elements into a structure from the Materials Project or the Crystallography Open Database and relaxing it with the learned potential PET-OMat"}, "ground_state": {"method": "r²SCAN", "program": "dft", "energy_above_hull_meV_per_atom": 29}, "notes_on_the_results": {"notes": ["The polarisation is averaged over about 0.1 eV, and is negative since it favours the minority spin.", "The crystal lies 29 meV per atom above another structure of this formula, one from Alexandria in space group R-3m.", "The magnetic order is undecided, since a rougher run with opposed spins, which are slight within the atomic spheres, ended near or below parallel spins and wasn't followed up. The values are for the lowest of the other states. The moment lies between the atoms. DFT often gives a metal weak moments that the real one lacks, so this one's may not be real.", "No state is clearly lower than this one, of those found from seven collinear starts. One rougher run, whose opposed spins are slight within the atomic spheres, ended 0.2 meV per Zr above parallel spins, and isn't counted among the other states."]}}